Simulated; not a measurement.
{"formula": "SrHfO3", "space_group": "Pnma", "property": "the gap and the moments in a hybrid functional", "method": {"name": "a hybrid functional, starting from the crystal as relaxed in r²SCAN", "program": "dft", "settings": {"hybrid": "r2SCANh"}, "run_in": "r²SCANh", "as_run": ["The DFT code calculated the crystal as relaxed in r²SCAN, with no atom moved, in r²SCANh, which has 10% exact exchange at every range, with the rest of exchange and correlation from r²SCAN."], "in_general": "Bands and any moments are made self-consistent in the hybrid from the ground state's magnetic order, with atoms held and without spin–orbit coupling. The less a crystal screens, the more exact exchange it needs. In our tests against 125 nonmagnetic solids' measured gaps, HSE06 was mostly nearer where PBE0 gave under 5 eV, which averaged 0.5 too wide. PBE0 was nearer above. Beyond 6.5 eV both fell short. The DFT code gives the levels and the moments, and our own scripts find the band edges among them."}, "notes": ["The DFT code calculated the crystal as relaxed in r²SCAN, with no atom moved, in r²SCANh, which has 10% exact exchange at every range, with the rest of exchange and correlation from r²SCAN."], "values": {"band_gap_by_r²SCANh_in_eV": 5.66}, "structure": {"cell": {"a": 5.798, "b": 8.164, "c": 5.768}, "sites": [["Sr", "4c", 0.0264, 0.25, 0.4943], ["Hf", "4a", 0, 0, 0], ["O", "4c", 0.4849, 0.25, 0.5694], ["O", "8d", 0.2176, 0.5365, 0.7175]], "relaxed_in": "r²SCAN", "starting_structure": "a calculated one from the Materials Project"}, "notes_on_the_results": {"notes": ["Band gap (r²SCANh): 5.66 eV, direct, at Γ. r²SCAN's own gap is 4.78 eV, and direct."]}, "run_times": {"this_calculation": ["r²SCANh single point with band energies (20 atoms, 24 k-points, bands at 5 k-points): 21 s on 16 vCPUs (AMD EPYC)."]}}